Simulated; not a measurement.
{"material": "perovskite SrHfO₃ with 2 Y for Sr and 1 Sr vacancy in 8 formula units, in the lowest arrangement found, stress-free", "wanted": "its permittivity, soft modes and gap, as a capacitor's dielectric", "series": ["perovskite SrMO₃ with 2 Y for Sr and 1 Sr vacancy in 8 formula units, in the lowest arrangement found, stress-free: M changes", "perovskite SrHfO₃ with 2 M for Sr and 1 Sr vacancy in 8 formula units, in the lowest arrangement found, stress-free: M changes", "perovskite AHfO₃ with 2 Y for A and 1 A vacancy in 8 formula units, in the lowest arrangement found, stress-free: A changes"], "method": "Plane-wave PAW DFT in VASP 6.6.1 (a patched build, r10), at 0 K and without spin, in a neutral periodic cell, Sr₅Y₂Hf₈O₂₄. It has a cutoff of 600 eV, mostly the GW potentials, a correction for Pulay stress, and 8 k-points, moved a quarter of a step off Γ. The learned potential PET-MAD relaxed all 6 distinct arrangements of the added and missing atoms. It then searched for distortions from 190 shaken starts, and PBEsol relaxed its lowest 6 minima and went on from the lowest. The arrangements had two searches, of which the second and longer favoured symmetric ones, and replaced the first only if PBEsol put it 3 meV per formula unit lower. As the cell repeats, its added Y atoms form endless rows of sites under 4 Å apart. Each functional relaxed the atoms and the lattice itself, and went on downhill wherever a vibration at Γ was unstable, alone or with a strain, whose stiffness was taken from the learned potential. So only distortions with this cell's period were tried. Force constants are by central differences: along all 114 directions in PBEsol, and along the soft and polar ones (16 in r²SCAN+rVV10 and 17 in the LDA) in the others, with PBEsol's between the rest. Optical permittivities and Born charges are by perturbation theory, which VASP doesn't have for meta-GGAs. So each permittivity that is labelled r²SCAN+rVV10 has that functional's structure and forces, but PBEsol's optical part and Born charges on that structure. For fields of 1 MV/cm, the atoms are relaxed at fixed strain under the field's forces on their zero-field Born charges, with the symmetry that the field leaves. Gaps are on a finer mesh through Γ. A hybrid's is for the r²SCAN+rVV10 structure, as PBEsol's gap there plus the hybrid's change from it on a coarse mesh. The dielectric-dependent hybrid is PBE0 with its share of exact exchange set to 1 over PBEsol's mean optical permittivity there.", "definitions": "Permittivities are relative and at fixed strain, for one domain with classical ions at 0 K, and have no part from moving walls, hopping defects or carriers. a, b and c are the conventional axes of the ideal perovskite structure, as this cell deforms them. Where it shears them, values along a, b and c are along the three perpendicular directions that lie nearest to them. A mean is a third of the trace. A numerical range is for every force constant being 0.1 eV/Å² stiffer or softer, and a permittivity is given as over a value where a direction that carries a dipole is too flat to resolve. The permittivity between two fields is the change in electric displacement over the change in field, each applied to the relaxed cell. An axis's soft mode is the lowest transverse vibration that gives at least a tenth of the ions' permittivity along it, or else the one that gives most. Where several give about a tenth, a slight change in the forces can change which that is. A negative frequency is an imaginary one. A polar distortion is one that allows a polarisation which the ions on their ideal sites wouldn't, and may be only a dopant's off-centring. Shifts are from the nearest ideal sites, less the anions' mean shift. Their polarisation has no part from the electrons, and includes that of the atoms that move around a dopant or vacancy, which isn't ferroelectricity. Space groups hold within 0.012 Å, and coordinations are Hoppe's effective ones. A cell's framework is the bonds of the cations on Hf's sites, up to 1.3 times each one's mean length. The cell counts as its phase while it keeps most of the ideal framework's bonds, gains few others, and keeps roughly its shape, so it may be tilted, distorted, or rebuilt around a dopant.", "known_errors": ["Against measurements, where the first method is judged by marks that were set beforehand. In these checks alone, a cell with any polar distortion counts as having a 1/ε of 0, since none of the measured crystals is ferroelectric.", "1/ε of zirconates, hafnates, scandates and like perovskites at room temperature, in r²SCAN+rVV10, PBEsol and the LDA: 22 values are off by a mean 10%, 13% and 11%, or with signs −2.5%, −8% and −2.3% (mark 20%). That passes.", "1/ε between undoped oxides or their axes, in r²SCAN+rVV10, PBEsol and the LDA: 20 changes are off by 23%, 24% and 26% of their mean size (mark 50%); the sign is right in 20, 20 and 20 of 20 (mark 80%). That passes. Scored again afterwards, with each polar cell's own permittivity: 20 changes are off by 24%, 26% and 26% of their mean size; the sign is right in 20, 19 and 20 of 20.", "1/ε with doping or alloying, in rutile, perovskites and MgO, where Al in rutile has only a sign, in r²SCAN+rVV10, PBEsol and the LDA: 7 changes are off by 132%, 122% and 136% of their mean size (mark 50%); the sign is right in 8, 5 and 7 of 10 (mark 80%). That misses. Scored again afterwards, with each polar cell's own permittivity: 7 changes are off by 62%, 72% and 63% of their mean size; the sign is right in 8, 6 and 7 of 10.", "The permittivity in a field has no check against measurements for such oxides.", "Undoped oxides' soft modes at room temperature, in r²SCAN+rVV10, PBEsol and the LDA: 11 values are off by a mean 17%, 27% and 15%, or with signs −14%, −27% and −9% (mark 15%). That misses.", "Undoped oxides' lattice constants at room temperature, in r²SCAN+rVV10, PBEsol and the LDA: 12 values are off by a mean 0.2%, 0.3% and 1.2%, or with signs −0.2%, −0.3% and −1.2% (mark 0.5%). That passes.", "Undoped oxides' optical permittivity, which for the first method is PBEsol's on its structure, in r²SCAN+rVV10, PBEsol and the LDA: 7 values are off by a mean 15%, 16% and 15%, or with signs 15%, 16% and 15% (mark 10%). That misses.", "Undoped oxides' gaps, mostly optical ones, in HSE06, the dielectric-dependent hybrid, r²SCAN+rVV10, PBEsol and the LDA: 18 values are off by a mean 8%, 6%, 29%, 42% and 40%, or with signs −2.6%, 3.0%, −29%, −42% and −40% (mark 10%); 11 changes are off by 38%, 20%, 38%, 48% and 43% of their mean size (mark 50%); the sign is right in 10, 11, 10, 9 and 10 of 11 (mark 80%). That passes.", "A ferroelectric cell's permittivity is that of one frozen domain. So a dopant or strain that makes it more polar can lower it here, and yet raise it at room temperature, by bringing the Curie point nearer. No such permittivity has a check against measurements.", "A finer k-mesh moved a soft mode's force constant by up to 0.1 eV/Å² in rutile, anatase and SrTiO₃, which is about 3% of a permittivity of 100, and 30% of one of 1,000. Equivalent axes can differ by as much. Four cases were repeated whole on finer meshes, which moved their gaps by under 1%.", "In the first 63 repeats in Quantum ESPRESSO, with other potentials, PBEsol's 1/ε differed by a median 3%. Soft crystals differed more: KTaO₃'s permittivity was about 330 here and 2,500 there, and BaO's 109 and 75.", "A doped cell is one arrangement, and not an average over them. So the arrangement, and the cell's shape, can decide the sign of a change, and of a trend with the share.", "The learned potential slightly favours polar forms. Of the first 135 cells that were searched again from another seed, two ended lower, by 1 and 4 meV per formula unit. "], "static_permittivity_along_a_b_c": {"r²SCAN+rVV10": [21.7, 26.2, 22.7], "PBEsol": [23.0, 28.4, 24.4], "LDA": [21.6, 26.0, 22.8]}, "mean_static_permittivity": {"r²SCAN+rVV10": 23.5, "PBEsol": 25.3, "LDA": 23.5}, "optical_permittivity_along_a_b_c": {"PBEsol on the r²SCAN+rVV10 structure": [4.5, 4.39, 4.42], "PBEsol": [4.5, 4.39, 4.42], "LDA": [4.53, 4.41, 4.44]}, "along b (the most polarisable axis in PBEsol)": {"static_permittivity's_numerical_range": {"r²SCAN+rVV10": [25.4, 27.2], "PBEsol": [27.3, 29.7], "LDA": [25.1, 27.0]}, "permittivity_between_fields_of_±1_MV_per_cm": {"r²SCAN+rVV10": 26.2, "PBEsol": 28.3, "LDA": 26.0}, "polarisation_gained_in_each_field_uC_per_cm2": {"r²SCAN+rVV10": [2.22, 2.24], "PBEsol": [2.4, 2.43], "LDA": [2.19, 2.22]}, "energy_stored_in_each_field_J_per_cm3": {"r²SCAN+rVV10": [1.11, 1.11], "PBEsol": [1.2, 1.21], "LDA": [1.09, 1.12]}}, "soft_mode_along_a_b_c_per_cm": {"r²SCAN+rVV10": [224, 87, 206], "PBEsol": [216, 83, 199], "LDA": [270, 87, 204]}, "its_share_of_the_ions'_permittivity": {"r²SCAN+rVV10": [0.13, 0.24, 0.24], "PBEsol": [0.12, 0.25, 0.26], "LDA": [0.21, 0.22, 0.2]}, "the_cell's_lowest_and_highest_optical_vibration_per_cm": {"PBEsol": [63, 808]}, "gap_eV": {"r²SCAN+rVV10": 4.83, "PBEsol": 4.24, "LDA": 4.22, "HSE06": 5.93, "dielectric-dependent hybrid": 6.46}, "dielectric-dependent_hybrid's_share_of_exact_exchange": 0.225, "space_group": {"r²SCAN+rVV10": "Pm, with a polar distortion", "PBEsol": "Pm, with a polar distortion", "LDA": "Pm, with a polar distortion"}, "a_b_c_A": {"r²SCAN+rVV10": [4.05, 4.015, 4.04], "PBEsol": [4.047, 4.012, 4.036], "LDA": [4.015, 3.978, 4.004]}, "angles_deg": {"r²SCAN+rVV10": [90.0, 90.0, 90.9], "PBEsol": [90.0, 90.0, 91.1], "LDA": [90.0, 90.0, 91.1]}, "volume_per_formula_unit_A3": {"r²SCAN+rVV10": 65.69, "PBEsol": 65.52, "LDA": 63.94}, "mean_polar_shift_of_Hf_along_a_b_c_A": {"r²SCAN+rVV10": [-0.035, 0.032, 0.0], "PBEsol": [-0.036, 0.034, 0.0], "LDA": [-0.037, 0.035, 0.0]}, "polarisation_of_the_ions'_shifts_by_formal_charges_uC_per_cm2": {"r²SCAN+rVV10": 11.9, "PBEsol": 12.4, "LDA": 12.7}, "mean_angle_at_the_anions_that_join_octahedra_deg": {"r²SCAN+rVV10": 152.7, "PBEsol": 152.1, "LDA": 151.6}, "what_explains_them_in_r²SCAN+rVV10": {"by_element": {"Y": {"mean_bond_A": 2.44, "shortest_bond_A": 2.294, "coordination": 7.8, "largest_shift_A": 0.39, "mean_PBEsol_born_charge_along_a_b_c_e": [3.68, 3.88, 3.59]}, "Sr": {"mean_bond_A": 2.619, "shortest_bond_A": 2.427, "coordination": 7.5, "largest_shift_A": 0.26, "mean_PBEsol_born_charge_along_a_b_c_e": [2.55, 2.44, 2.47]}, "Hf": {"mean_bond_A": 2.077, "shortest_bond_A": 2.015, "coordination": 6.0, "largest_shift_A": 0.09, "mean_PBEsol_born_charge_along_a_b_c_e": [5.69, 5.46, 5.61]}, "O": {"largest_shift_A": 0.66, "mean_PBEsol_born_charge_along_a_b_c_e": [-2.74, -2.65, -2.68]}}, "framework's_bonds": {"ideal": 48, "lost": 0, "new": 0}, "valence_edge": {"over_the_mean_potential_at_the_oxygen_cores_eV": 121.66, "elements'_shares": {"O": 0.94}}, "conduction_edge": {"over_the_mean_potential_at_the_oxygen_cores_eV": 126.49, "elements'_shares": {"Hf": 0.78, "Sr": 0.1, "O": 0.08}}}, "changes": {"from": "perovskite SrHfO₃, stress-free", "1000 over the mean static permittivity": {"r²SCAN+rVV10": 6.1, "PBEsol": 6.3, "LDA": 6.6, "methods_agree_on_the_sign": "yes"}, "the permittivity between fields of ±1 MV/cm along the most polarisable axis": {"r²SCAN+rVV10": -1.9, "PBEsol": -3.1, "LDA": -3.2, "methods_agree_on_the_sign": "yes"}, "the gap, in eV": {"r²SCAN+rVV10": 0.05, "PBEsol": 0.06, "LDA": 0.08, "HSE06": 0.07, "dielectric-dependent hybrid": 0.07, "methods_agree_on_the_sign": "yes"}}, "r²SCAN+rVV10_structure": {"cell_A": [[8.1, -0.067, 0.0], [-0.067, 8.031, 0.0], [0.0, 0.0, 8.079]], "fractional_positions": {"Y": "0.9765 0.0384 0.0000; 0.9688 0.5274 0.0000", "Sr": "0.0110 0.9756 0.5000; 0.0204 0.4995 0.5000; 0.4772 0.0171 0.0000; 0.4846 0.5095 0.0000; 0.5101 0.4842 0.5000", "Hf": "0.2483 0.2489 0.2513; 0.2483 0.2489 0.7487; 0.2501 0.7493 0.2491; 0.2501 0.7493 0.7509; 0.7473 0.2498 0.2524; 0.7473 0.2498 0.7476; 0.7477 0.7574 0.2507; 0.7477 0.7574 0.7493", "O": "0.2904 0.2719 0.0000; 0.0006 0.2964 0.1846; 0.1941 0.9967 0.1947; 0.1865 0.2234 0.5000; 0.0006 0.2964 0.8154; 0.1941 0.9967 0.8053; 0.2118 0.6783 0.0000; 0.9994 0.6968 0.2670; 0.2875 0.4978 0.2929; 0.2516 0.7819 0.5000; 0.9994 0.6968 0.7330; 0.2875 0.4978 0.7071; 0.7301 0.1917 0.0000; 0.5000 0.2260 0.2719; 0.8184 0.0039 0.2642; 0.7833 0.2980 0.5000; 0.5000 0.2260 0.7281; 0.8184 0.0039 0.7358; 0.8179 0.7886 0.0000; 0.5012 0.7754 0.1985; 0.7290 0.5021 0.1925; 0.7325 0.7139 0.5000; 0.5012 0.7754 0.8015; 0.7290 0.5021 0.8075"}}, "run_times": ["a search with the learned potential PET-MAD (39 atoms): 250 s on 16 vCPUs (AMD EPYC).", "a search with the learned potential PET-MAD (39 atoms): 308 s on 32 vCPUs (AMD EPYC).", "PBEsol relaxation in VASP, 7 runs (39 atoms): 262 to 411 s each on 32 vCPUs (AMD EPYC).", "PBEsol forces on displaced atoms in VASP, 8 runs (39 atoms): 1,530 to 2,269 s each on 32 vCPUs (AMD EPYC).", "r²SCAN+rVV10 relaxation in VASP (39 atoms): 995 s on 32 vCPUs (AMD EPYC).", "PBEsol permittivity and Born charges by perturbation theory in VASP, 2 runs (39 atoms): 2,523 to 2,618 s each on 32 vCPUs (AMD EPYC, Intel Xeon).", "r²SCAN+rVV10 forces on displaced atoms in VASP, 4 runs (39 atoms): 938 to 2,425 s each on 32 vCPUs (AMD EPYC, Intel Xeon).", "r²SCAN+rVV10 relaxation under constant forces in VASP, 4 runs (39 atoms): 477 to 1,455 s each on 32 vCPUs (AMD EPYC).", "r²SCAN+rVV10 levels on a fine mesh in VASP (39 atoms): 801 s on 32 vCPUs (AMD EPYC).", "PBEsol relaxation under constant forces in VASP, 2 runs (39 atoms): 279 to 285 s each on 32 vCPUs (AMD EPYC).", "PBEsol levels on a fine mesh in VASP, 2 runs (39 atoms): 378 to 442 s each on 32 vCPUs (Intel Xeon).", "LDA relaxation in VASP (39 atoms): 1,168 s on 32 vCPUs (Intel Xeon).", "LDA forces on displaced atoms in VASP, 3 runs (39 atoms): 238 to 830 s each on 32 vCPUs (AMD EPYC, Intel Xeon).", "LDA permittivity and Born charges by perturbation theory in VASP (39 atoms): 4,843 s on 32 vCPUs (AMD EPYC).", "LDA relaxation under constant forces in VASP, 2 runs (39 atoms): 278 to 290 s each on 32 vCPUs (AMD EPYC).", "LDA levels on a fine mesh in VASP (39 atoms): 700 s on 32 vCPUs (AMD EPYC).", "HSE06 single point in VASP (39 atoms): 969 s on 32 vCPUs (AMD EPYC).", "dielectric-dependent hybrid single point in VASP (39 atoms): 1,266 s on 32 vCPUs (AMD EPYC)."]}